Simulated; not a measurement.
{"formula": "TaGa2", "space_group": "Cmcm", "property": "surface energy and work function", "of": {"face": "(1 1 0)", "termination": "Ga, with Ga at 0.67 Å and Ta at 1.25 Å beneath it as cut"}, "method": {"name": "r²SCAN on a slab", "program": "dft", "known_error": "In our r²SCAN tests, work functions were 0.2 eV too low on average and up to 0.7 (37 faces of 16 crystals), and five elements' mean surface energies within 21% of measurement; compounds' are untested."}, "notes": ["The surface stress is rough: in our test on one face of a metal, it went from 0.8 to 1.9 N/m with the mesh and the thickness.", "The cut breaks 30.5 Ta–Ga (2.68 to 2.90 Å) and 22.9 Ga–Ga (2.63 to 3.09 Å) bonds per nm², for the two new faces together.", "The slab is bare and stoichiometric. A learned potential (PET-OMat) chose its cut and starting positions, from which r²SCAN relaxed it. A reconstruction may have been missed, and no other thickness was tried.", "The values leave out spin–orbit coupling."], "structure": {"cell": {"a": 3.802, "b": 13.592, "c": 3.718}, "sites": [["Ta", "4c", 0, 0.0908, 0.25], ["Ga", "4c", 0, 0.4315, 0.25], ["Ga", "4c", 0, 0.7522, 0.25]], "relaxed_in": "r²SCAN", "starting_structure": "a calculated one from the Alexandria database", "slab": {"atoms": 24, "thickness_A": 14.6, "surface_cell": {"a": 3.72, "b": 7.06, "gamma": 90.0}}}, "values": {"surface_energy_J_per_m2": 1.99, "work_function_eV": 4.46, "tensile_surface_stress_averaged_over_directions_N_per_m": 3.6, "outer_atoms_move_out_from_slab_middle_A": {"Ga": -0.11}}, "ground_state": {"method": "r²SCAN", "program": "dft", "energy_above_hull_meV_per_atom": 23, "magnetic_order": "none"}, "run_times": {"this_property": ["The learned potential PET-OMat, first guess at the structure, which DFT may not use (6 atoms): 9 s on 4 vCPUs (AMD EPYC).", "The learned potential PET-OMat, screening and relaxations of candidate slabs, 3 runs (at most 112 atoms): from 26 s (1 face) to 2.8 min (13 faces) on 16 vCPUs, summing to 3.8 min.", "r²SCAN relaxation in a fixed cell (12 atoms, 100 k-points, cell with vacuum, 6 steps): 34 s on 4 vCPUs (Intel Xeon 6975P-C).", "r²SCAN single point, 2 runs: 48 s (6 atoms, 2,250 k-points) and 56 s (12 atoms, 225 k-points, cell with vacuum) on 4 vCPUs (Intel Xeon).", "r²SCAN relaxation in a fixed cell, 3 runs (cell with vacuum): from 42 s (24 atoms, 60 k-points, 6 steps) to 2.3 min (48 atoms, 30 k-points, 7 steps) on 16 vCPUs (Intel Xeon), summing to 3.9 min.", "r²SCAN single point, 6 runs: from 14 s (6 atoms, 2,160 k-points) to 2.4 min (48 atoms, 60 k-points, cell with vacuum) on 16 vCPUs (Intel Xeon), summing to 4.8 min.", "Together these used 3.5 vCPU-hours.", "These runs were for 4 cuts of its faces together."]}}